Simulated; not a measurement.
{"formula": "BiP2O7", "space_group": "P2_1", "property": "Bader charges", "method": {"name": "r²SCAN, with Bader's analysis of the density", "program": "our DFT code", "known_error": "In our tests on over 100 crystals, our DFT code's and VASP's mean charges of an element differed by 0.01 e in the median, and by about 0.3 e at most, in perchlorates, where our DFT code's match a calculation with all the electrons."}, "notes": ["Sites are numbered by element in the order of the structure's list, and are given only where an element's atoms differ by 0.05 e or more.", "A Bader charge is not an oxidation state: in a salt it's usually smaller, and in an alloy it also counts how the atoms share the space.", "Our own script averages the atoms' charges, and gives any maximum of the density on a bond between two like atoms of a non-metal or metalloid to those atoms.", "Electrons between the atoms, as in an electride, count as an atom's unless the density has a maximum there.", "The values leave out spin–orbit coupling."], "caution": "The crystal's structure or ground state is in some doubt; see the notes after the results.", "structure": {"cell": {"a": 5.112, "b": 8.582, "c": 7.368, "beta": 110.18}, "sites": [["Bi", "2a", 0.2161, 0, 0.2247], ["P", "2a", 0.2009, 0.7313, 0.5975], ["P", "2a", 0.4073, 0.3168, 0.0176], ["O", "2a", 0.0592, 0.2002, 0.3507], ["O", "2a", 0.1102, 0.8286, 0.4145], ["O", "2a", 0.2171, 0.4583, 0.9731], ["O", "2a", 0.2582, 0.1609, 0.9982], ["O", "2a", 0.3572, 0.5833, 0.5855], ["O", "2a", 0.3995, 0.8102, 0.1007], ["O", "2a", 0.4058, 0.842, 0.76]], "relaxed_in": "r²SCAN", "starting_structure": "a calculated one from the Alexandria database"}, "values": {"mean_charges_e": {"Bi": 2.4, "P": 3.87, "O": -1.45}, "charges_of_unlike_sites_e": {"O1": -1.41, "O2": -1.42, "O3": -1.44, "O4": -1.43, "O5": -1.45, "O6": -1.4, "O7": -1.6}, "mean_basin_volumes_Å3": {"Bi": 15.6, "P": 2.9, "O": 17.1}}, "ground_state": {"method": "r²SCAN", "program": "our DFT code", "energy_above_hull_meV_per_atom": 109, "magnetic_order": "none"}, "notes_on_the_results": {"notes": ["The basins leave out 7% of the cell, where the density is under 0.001 electrons per bohr³.", "The remaining notes are on the crystal's structure and ground state.", "By the formula's charges, its Bi has a partly filled s shell, so in the real crystal those ions may split into two valences and open a gap. In our tests BaBiO₃, SrBiO₃ and BiO₂ were metals with one Bi site, but had gaps in lower forms with two."]}, "run_times": {"this_property": ["Our DFT code, r²SCAN single point with Bader charges (20 atoms, 280 k-points): 18 s on 16 vCPUs (AMD EPYC)."]}}